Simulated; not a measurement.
{"formula": "LaAu7Ga5", "space_group": "Imm2", "property": "Mössbauer parameters", "of": {"nucleus": "197Au"}, "method": {"name": "r²SCAN", "program": "dft", "known_error": "Those of linear gold(I) were 11 to 38% too small, and those of square-planar gold(III) up to 1.9 mm/s off, most of all where the measured one is near zero."}, "notes": ["Spin–orbit coupling is left out, which can move the gradients at and beside Au. In our tests it moved some heavy elements' by next to nothing, and Bi's in Bi₂Se₃ by over half.", "Where the asymmetry is near 1, the signs and Vzz's axis say little.", "The line was fitted to shifts from −1.47 to +2.45 mm/s, so one outside that range may be further off."], "caution": "Some of these results are doubtful; see the notes after them.", "values": {"sites": {"Au1": {"isomer_shift_mm_per_s": null, "quadrupole_splitting_mm_per_s": 1.06, "Vzz_1e21_V_per_m2": 9.07, "asymmetry": 0.81, "Vzz_axis": "along c (along its bonds to Au and La)"}, "Au2": {"isomer_shift_mm_per_s": null, "quadrupole_splitting_mm_per_s": 0.88, "Vzz_1e21_V_per_m2": 7.25, "asymmetry": 0.94, "Vzz_axis": "along c (along its bonds to Au and La)"}, "Au3": {"isomer_shift_mm_per_s": null, "quadrupole_splitting_mm_per_s": 0.28, "Vzz_1e21_V_per_m2": 2.6, "asymmetry": 0.4, "Vzz_axis": "along a"}, "Au4": {"isomer_shift_mm_per_s": null, "quadrupole_splitting_mm_per_s": -1.13, "Vzz_1e21_V_per_m2": -9.75, "asymmetry": 0.76, "Vzz_axis": "at 32° to its shortest bond (to Ga)"}, "Au5": {"isomer_shift_mm_per_s": null, "quadrupole_splitting_mm_per_s": -0.68, "Vzz_1e21_V_per_m2": -5.73, "asymmetry": 0.86, "Vzz_axis": "towards a neighbouring Au"}}}, "structure": {"cell": {"a": 5.52, "b": 9.45, "c": 9.101}, "sites": [["La", "2a", 0, 0, 0], ["Au", "2a", 0, 0, 0.3282], ["Au", "2a", 0, 0, 0.6606], ["Au", "2b", 0, 0.5, 0.2746], ["Au", "4d", 0, 0.3019, 0.5188], ["Au", "4d", 0, 0.3403, 0.9896], ["Ga", "2b", 0, 0.5, 0.742], ["Ga", "8e", 0.2427, 0.257, 0.2561]], "relaxed_in": "r²SCAN", "starting_structure": "a calculated one from the Alexandria database"}, "ground_state": {"method": "r²SCAN", "program": "dft", "energy_above_hull_meV_per_atom": 93, "magnetic_order": "none"}, "notes_on_the_results": {"notes": ["The parameters are for atoms at rest. Velocities are for the γ ray of 77.3 keV. The splitting has the sign of eQVzz, for the ground level's tabulated quadrupole moment Q of +547 mb (Stone, IAEA, INDC(NDS)-0833, 2021). A site's number counts its element's sites in the structure's order.", "At Au1 the isomer shift comes out as +3.10 mm/s.", "At Au2 the isomer shift comes out as +1.76 mm/s.", "At Au3 the isomer shift comes out as +1.35 mm/s.", "At Au3, a coarser mesh of k-points changes the quadrupole splitting by 0.02 mm/s.", "At Au4 the isomer shift comes out as +2.46 mm/s.", "At Au5 the isomer shift comes out as +1.92 mm/s.", "At Au5, a coarser mesh of k-points changes the quadrupole splitting by 0.04 mm/s.", "By Löwdin's projections in the DFT code, Au1's d orbitals hold 9.63 electrons, and dxy + dx²−y² − (dxz + dyz)/2 − dz² is −0.04, with z along the axis of Vzz; Au2's d orbitals hold 9.69 electrons, and dxy + dx²−y² − (dxz + dyz)/2 − dz² is −0.02, with z along the axis of Vzz; Au4's d orbitals hold 9.62 electrons, and dxy + dx²−y² − (dxz + dyz)/2 − dz² is +0.06, with z along the axis of Vzz. These counts move charge from anions to cations, so they compare only between sites with like neighbours, and to about 0.03 electron. A positive imbalance makes Vzz more positive, but uneven p orbitals, which aren't counted, often outweigh it.", "The isomer shift is against a source in Pt, from the density at the nucleus by a straight line that is fitted to the measured shifts of 12 sites. It misses those by nearly a fifth of their range, so the shift isn't given as a value."]}, "run_times": {"this_property": ["r²SCAN single point with electric field gradients (13 atoms, 768 k-points): 96 s on 4 vCPUs (Intel Xeon).", "r²SCAN single point with electric field gradients on a coarser k-mesh as a check (13 atoms, 360 k-points): 2.2 min on 4 vCPUs (Intel Xeon).", "r²SCAN single point (13 atoms, 360 k-points): 16 s on 16 vCPUs (AMD EPYC).", "Together these used 20 vCPU-minutes."]}}